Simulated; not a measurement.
{"formula": "NaCaBiF6", "space_group": "P3", "property": "refractive index and optical absorption", "method": {"name": "r²SCAN with spin–orbit coupling, by independent particles, with the shift that would give HSE06's gap without the coupling, and without excitons, local fields or phonons", "program": "dft", "known_error": "In our tests it missed 15 measured gaps of compounds of Tl, Pb or Bi by 0.4 eV on average, mostly too low, and eight refractive indices were 4% too high."}, "notes": ["Each transition is smeared by 0.1 eV, which limits how well an onset is placed.", "The remaining notes are on the crystal's structure and ground state.", "Without spin–orbit coupling, the gap in r²SCAN of a compound of Pb, Bi or Po can be far wider than the real one, as it is in PbTe and Bi₂Te₃.", "With spin–orbit coupling a gap in r²SCAN is usually too narrow, so it needn't be nearer the real one than the gap without."], "values": {"refractive_index_at_long_wavelengths": 1.67, "electronic_permittivity": 2.77, "refractive_index_at_589_nm": 1.69, "birefringence_at_long_wavelengths": 0.007, "birefringence_at_589_nm": 0.006, "abbe_number": 41, "onset_of_direct_absorption_at_1_per_μm_eV": 5.79, "onset_above_band_gap_eV": 0.43, "onset_of_direct_absorption_at_10_per_μm_eV": 5.92, "direct_absorption_at_589_nm_per_μm": 0, "efficiency_of_an_ideal_solar_cell_0.5_μm_thick_by_direct_absorption_percent": 0.0}, "structure": {"cell": {"a": 6.03, "c": 3.659}, "sites": [["Na", "1a", 0, 0, 0], ["Ca", "1b", "1/3", "2/3", 0.2523], ["Bi", "1c", "2/3", "1/3", 0.7309], ["F", "3d", 0.0817, 0.6942, 0.7483], ["F", "3d", 0.3884, 0.084, 0.2428]], "relaxed_in": "r²SCAN", "starting_structure": "a calculated one, made by putting other elements into a structure from the Materials Project or the Crystallography Open Database and relaxing it with the learned potential PET-OMat"}, "ground_state": {"method": "r²SCAN", "program": "dft", "energy_above_hull_meV_per_atom": 0, "magnetic_order": "none"}, "notes_on_the_results": {"notes": ["Every transition is moved up by 0.96 eV, which without the coupling would make the least direct gap 6.98 eV, as in HSE06. The coupling narrows r²SCAN's least direct gap by 1.18 eV, to 4.83 eV, which the shift makes 5.79 eV. It narrows r²SCAN's band gap by 1.14 eV, and the same change turns the 6.51 eV in HSE06 into 5.37 eV.", "The polarisations' onsets lie close together: their spread, from where one reaches 1 per μm to where all do, is 0.04 eV.", "Up to 13 eV, the mean ε₂, smoothed by 0.1 eV, has 5 peaks, of which the lowest in energy and the most prominent are 4.1 at 6.4 eV, 3.9 at 8.6 eV, 2.7 at 9.2 eV and 2.7 at 10.6 eV.", "Without the coupling, by the same functional and shift, absorption would reach 1 per μm at 6.98 eV, which is 0.47 eV above its band gap of 6.51 eV; the spread between polarisations would be 0.20 eV; the index at 589 nm would be 1.66; the Abbe number would be 51.5; a film's efficiency would be 0.0%."]}, "run_times": {"this_property": ["r²SCAN single point (9 atoms, 112 k-points): 4 s on 4 vCPUs (Intel Xeon 6975P-C).", "HSE06 single point with band energies (9 atoms, 45 k-points, bands at 4 k-points): 14 s on 16 vCPUs (AMD EPYC).", "r²SCAN+SOC single point with band energies (9 atoms, 112 k-points, with a search for the band edges over many further k-points): 19 s on 4 vCPUs (Intel Xeon Platinum 8488C).", "r²SCAN+SOC single point with independent-particle optics (9 atoms, 162 k-points, 10,368-point k-mesh for the optics, 142 bands): 16 min on 16 vCPUs (Intel Xeon).", "r²SCAN single point with independent-particle optics (9 atoms, 162 k-points, 10,368-point k-mesh for the optics, 71 bands): 87 s on 16 vCPUs (AMD EPYC).", "r²SCAN single point with independent-particle optics (9 atoms, 162 k-points, 71 bands, k·p interpolation between the k-points): 43 s on 4 vCPUs (Intel Xeon).", "Together these used 4.8 vCPU-hours."]}}